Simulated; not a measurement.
{"formula": "Nb2VGa2", "space_group": "P4/mbm", "property": "electric field gradients and quadrupole couplings", "method": {"name": "r²SCAN", "program": "dft", "known_error": "In our tests on 74 crystals, none a known magnet or with a U, 83 quadrupole couplings lay typically 10% from the measured ones, but small ones can be far off, and in four salts with nearly degenerate d orbitals Fe's Mössbauer splittings were mostly 1.6 to 3 times too large."}, "notes": ["The gradients are for atoms at rest. Vzz is the tensor's principal value of largest size. A coupling is the size of eQVzz/h, for the isotope's tabulated quadrupole moment Q (Stone, IAEA, INDC(NDS)-0833, 2021).", "The gradients are those of the magnetic state, whose order, uneven filling of the orbitals or slight distortion can give a site a gradient or an asymmetry that the structure's symmetry forbids. Where it makes a site's atoms differ, the largest is given. An NQR line leaves out the hyperfine field of that order, which would split it.", "The remaining notes are on the crystal's structure and ground state.", "r²SCAN can give a metal moments that are too large, or that the real one lacks, and can choose the wrong order."], "caution": "Some of these results are doubtful; see the notes after them.", "values": {"sites": {"Nb": {"Vzz_1e21_V_per_m2": 1.51, "asymmetry": 0.44, "isotope": "93Nb", "quadrupole_coupling_size_MHz": 11.7, "highest_NQR_line_MHz": 1.91}, "V": {"Vzz_1e21_V_per_m2": 1.3, "asymmetry": 0.0, "isotope": "51V", "quadrupole_coupling_size_MHz": 1.64, "highest_NQR_line_MHz": 0.351}, "Ga": {"Vzz_1e21_V_per_m2": -1.87, "asymmetry": 0.52, "Vzz_axis": "at right angles to c", "isotope": "69Ga", "quadrupole_coupling_size_MHz": 7.73, "highest_NQR_line_MHz": 4.04}}}, "structure": {"cell": {"a": 6.699, "c": 3.562}, "sites": [["Nb", "4g", 0.174, 0.674, 0], ["V", "2b", 0, 0, 0.5], ["Ga", "4h", 0.3708, 0.8708, 0.5]], "relaxed_in": "r²SCAN", "starting_structure": "a calculated one from the Alexandria database"}, "ground_state": {"method": "r²SCAN", "program": "dft", "energy_above_hull_meV_per_atom": 51, "magnetic_order": "ferromagnetic", "kind_of_order_is_decided_in_this_method": false}, "notes_on_the_results": {"notes": ["By Löwdin's projections, Ga's p orbital along the axis of Vzz holds 0.90 electrons, and the two across it 0.82 each on average. These counts move charge from anions to cations, so they compare only between sites with like neighbours, and to about 0.03 electron. In our tests an imbalance of under 0.2 electron followed the gradient poorly.", "At Nb and V, a coarser mesh of k-points may change the gradient by up to a quarter, or by 0.04 × 10²¹ V/m² where it is small.", "The remaining notes are on the crystal's structure and ground state.", "The magnetic order is undecided, since the lowest states are too close to rank with confidence."]}, "run_times": {"this_property": ["r²SCAN single point with electric field gradients, 2 runs (10 atoms, spin-polarised): 78 s (1,152 k-points) and 1.7 min (2,304 k-points) on 16 vCPUs (AMD EPYC).", "r²SCAN single point (10 atoms, 576 k-points, spin-polarised): 58 s on 16 vCPUs (AMD EPYC).", "Together these used 63 vCPU-minutes."]}}